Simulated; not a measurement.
{"series": "CH3CH2CH*, on the clean faces of conductors", "what_changes": "the face", "about": "These values are gathered from the members' own records, and the series may have further members that aren't given here. A pair of members is compared in the methods that have both. The methods disagree on it if two put it in opposite orders, each by more than any stated margin, and it's otherwise too close to tell if one is within that margin. Signs are counted likewise. A percentage is null where the mean size is within the margin. Agreement between methods doesn't show that they're right.", "quantities": [{"quantity": "the energy of 3 CH4(g) → CH3CH2CH* + 3 H2(g), in eV", "methods_and_checks": ["Plane-wave PAW DFT. rev-vdW-DF2 made the structures and vibrations, from starts that learned potentials proposed, and r²SCAN+rVV10, optB88-vdW and RPBE are single points on those structures. optB88-vdW is close kin to rev-vdW-DF2, so their agreement shows little, and RPBE has no dispersion, so it binds large fragments too weakly. A star marks what is adsorbed. Each fragment is alone in its cell on a clean face, where a film that grows is crowded and rough. Energies are electronic, with no zero-point energy unless they say so. Against 9 binding energies of H, O and small molecules on Ru, Rh and Ir, derived from measurements, the mean absolute error was 0.33 eV (29% of the mean size) in rev-vdW-DF2, 0.49 (43%) in r²SCAN+rVV10, 0.33 (29%) in optB88-vdW and 0.29 (25%) in RPBE. In rev-vdW-DF2, all of them were too strong. RPBE's error is mostly that of NH₃ and two alkanes, which it binds too weakly or not at all. In rev-vdW-DF2, 7 differences between them of over 0.2 eV (0.61 on average) were 25% off, and 100% had the right sign. So rev-vdW-DF2 missed our pass mark (0.2 eV and 25%, with differences under 50% off and 85% right in sign). Trends between faces are barely tested. No measured case had a halogen, a precursor or a large ligand, or was on Mo or a compound."], "members": [{"member": "Al₃Sc(111)", "rev-vdW-DF2": 1.55, "r²SCAN+rVV10": 1.72, "optB88-vdW": 1.51, "RPBE": 2.57}, {"member": "Al₃Ti(110)", "rev-vdW-DF2": 2.1, "r²SCAN+rVV10": 2.38, "optB88-vdW": 2.03, "RPBE": 3.04}, {"member": "C49-TiSi₂(021)", "rev-vdW-DF2": 1.81, "r²SCAN+rVV10": 2.02, "optB88-vdW": 1.77, "RPBE": 2.76}, {"member": "C54-TiSi₂(111)", "rev-vdW-DF2": 2.02, "r²SCAN+rVV10": 2.29, "optB88-vdW": 2.02, "RPBE": 2.98}, {"member": "C54-TiSi₂(131)", "rev-vdW-DF2": 1.27, "r²SCAN+rVV10": 1.46, "optB88-vdW": 1.28, "RPBE": 2.42}, {"member": "Co(0001)", "rev-vdW-DF2": 1.89, "r²SCAN+rVV10": 2.28, "optB88-vdW": 1.94, "RPBE": 3.01}, {"member": "CoSi(100)", "rev-vdW-DF2": 1.8, "r²SCAN+rVV10": 1.89, "optB88-vdW": 1.83, "RPBE": 2.82}, {"member": "CsCl-type RuSi(110)", "rev-vdW-DF2": 2.35, "r²SCAN+rVV10": 2.55, "optB88-vdW": 2.39, "RPBE": 3.46}, {"member": "D0₂₃-ZrAl₃(110)", "rev-vdW-DF2": 1.64, "r²SCAN+rVV10": 1.91, "optB88-vdW": 1.56, "RPBE": 2.45}, {"member": "HfSi(210)", "rev-vdW-DF2": 1.51, "r²SCAN+rVV10": 1.7, "optB88-vdW": 1.52, "RPBE": 2.66}, {"member": "Ir(100)", "rev-vdW-DF2": 1.3, "r²SCAN+rVV10": 1.38, "optB88-vdW": 1.3, "RPBE": 2.34}, {"member": "Ir(111)", "rev-vdW-DF2": 1.6, "r²SCAN+rVV10": 1.68, "optB88-vdW": 1.63, "RPBE": 2.74}, {"member": "Ir(211)", "rev-vdW-DF2": 1.07, "r²SCAN+rVV10": 1.15, "optB88-vdW": 1.05, "RPBE": 2.03}, {"member": "IrSi(011)", "rev-vdW-DF2": 1.77, "r²SCAN+rVV10": 1.81, "optB88-vdW": 1.84, "RPBE": 2.81}, {"member": "Mo(110)", "rev-vdW-DF2": 1.27, "r²SCAN+rVV10": 1.38, "optB88-vdW": 1.34, "RPBE": 2.39}, {"member": "Mo(321)", "rev-vdW-DF2": 1.36, "r²SCAN+rVV10": 1.43, "optB88-vdW": 1.43, "RPBE": 2.49}, {"member": "Mo₃Si(110)", "rev-vdW-DF2": 2.01, "r²SCAN+rVV10": 2.28, "optB88-vdW": 1.98, "RPBE": 2.93}, {"member": "Mo₅Si₃(110)", "rev-vdW-DF2": 1.72, "r²SCAN+rVV10": 1.9, "optB88-vdW": 1.69, "RPBE": 2.53}, {"member": "Ni(111)", "rev-vdW-DF2": 1.86, "r²SCAN+rVV10": 2.09, "optB88-vdW": 1.89, "RPBE": 2.95}, {"member": "NiSi₂(111)", "rev-vdW-DF2": 2.22, "r²SCAN+rVV10": 2.45, "optB88-vdW": 2.19, "RPBE": 3.18}, {"member": "Ni₂Al₃(10-11)", "rev-vdW-DF2": 1.44, "r²SCAN+rVV10": 1.71, "optB88-vdW": 1.36, "RPBE": 2.19}, {"member": "Pt(111)", "rev-vdW-DF2": 1.65, "r²SCAN+rVV10": 1.71, "optB88-vdW": 1.65, "RPBE": 2.74}, {"member": "PtSi(011)", "rev-vdW-DF2": 2.02, "r²SCAN+rVV10": 2.14, "optB88-vdW": 2.0, "RPBE": 2.98}, {"member": "Rh(100)", "rev-vdW-DF2": 1.54, "r²SCAN+rVV10": 1.57, "optB88-vdW": 1.62, "RPBE": 2.66}, {"member": "Rh(111)", "note": "In DFT 4 of its 5 starts didn't stay whole, and the lowest of those became CH3CH2C* + H*, so this minimum may be a high and short-lived one, whose energy is no guide to how strongly the face binds it.", "rev-vdW-DF2": 1.61, "r²SCAN+rVV10": 1.69, "optB88-vdW": 1.67, "RPBE": 2.69}, {"member": "Rh(211)", "rev-vdW-DF2": 1.47, "r²SCAN+rVV10": 1.59, "optB88-vdW": 1.44, "RPBE": 2.46}, {"member": "Ru(0001)", "rev-vdW-DF2": 1.43, "r²SCAN+rVV10": 1.53, "optB88-vdW": 1.5, "RPBE": 2.51}, {"member": "Ru(10-11)", "note": "In DFT 2 of its 5 starts didn't stay whole, and the lowest of those became CH3CH2C* + H*, so this minimum may be a high and short-lived one, whose energy is no guide to how strongly the face binds it.", "rev-vdW-DF2": 1.22, "r²SCAN+rVV10": 1.31, "optB88-vdW": 1.3, "RPBE": 2.25}, {"member": "Ru(10-15)", "rev-vdW-DF2": 1.43, "r²SCAN+rVV10": 1.53, "optB88-vdW": 1.41, "RPBE": 2.42}, {"member": "RuAl(100)", "rev-vdW-DF2": 2.3, "r²SCAN+rVV10": 2.77, "optB88-vdW": 2.19, "RPBE": 3.07}, {"member": "ScSi(010)", "rev-vdW-DF2": 2.36, "r²SCAN+rVV10": 2.62, "optB88-vdW": 2.31, "RPBE": 3.43}, {"member": "TaSi₂(10-12)", "rev-vdW-DF2": 1.71, "r²SCAN+rVV10": 1.89, "optB88-vdW": 1.7, "RPBE": 2.76}, {"member": "TiN(100)", "rev-vdW-DF2": 2.89, "r²SCAN+rVV10": 3.1, "optB88-vdW": 2.87, "RPBE": 4.09}, {"member": "TiSi(210)", "rev-vdW-DF2": 1.55, "r²SCAN+rVV10": 1.79, "optB88-vdW": 1.57, "RPBE": 2.72}, {"member": "Ti₅Si₃(0001)", "note": "It has no spin in r²SCAN+rVV10, which would make the slab a stronger magnet. Its energy includes rev-vdW-DF2's change with spin less the clean slab's, of -0.01 eV. It had the program's warning on its electronic state: unconfirmed state.", "rev-vdW-DF2": 0.9, "r²SCAN+rVV10": 1.11, "optB88-vdW": 0.95, "RPBE": 2.16}, {"member": "ZrSi₂(021)", "rev-vdW-DF2": 1.71, "r²SCAN+rVV10": 1.91, "optB88-vdW": 1.66, "RPBE": 2.64}, {"member": "hexagonal MoSi₂(10-11)", "rev-vdW-DF2": 1.51, "r²SCAN+rVV10": 1.66, "optB88-vdW": 1.5, "RPBE": 2.35}, {"member": "tetragonal MoSi₂(110)", "rev-vdW-DF2": 1.57, "r²SCAN+rVV10": 1.75, "optB88-vdW": 1.61, "RPBE": 2.76}, {"member": "tetragonal MoSi₂(112)", "rev-vdW-DF2": 1.7, "r²SCAN+rVV10": 1.89, "optB88-vdW": 1.68, "RPBE": 2.63}, {"member": "β-Mo₂N(001)", "rev-vdW-DF2": 1.56, "r²SCAN+rVV10": 1.75, "optB88-vdW": 1.63, "RPBE": 2.82}, {"member": "γ-TiAl(110)", "rev-vdW-DF2": 1.83, "r²SCAN+rVV10": 2.05, "optB88-vdW": 1.84, "RPBE": 2.92}, {"member": "δ-Ni₂Si(100)", "rev-vdW-DF2": 2.04, "r²SCAN+rVV10": 2.24, "optB88-vdW": 1.99, "RPBE": 3.01}, {"member": "ε-TaN(10-11)", "rev-vdW-DF2": 1.06, "r²SCAN+rVV10": 1.17, "optB88-vdW": 1.02, "RPBE": 2.1}, {"member": "η₂-CuAl(001)", "rev-vdW-DF2": 1.91, "r²SCAN+rVV10": 2.31, "optB88-vdW": 1.76, "RPBE": 2.75}, {"member": "θ-CuAl₂(001)", "rev-vdW-DF2": 1.54, "r²SCAN+rVV10": 1.66, "optB88-vdW": 1.46, "RPBE": 2.37}, {"member": "θ-CuAl₂(101)", "rev-vdW-DF2": 2.29, "r²SCAN+rVV10": 2.46, "optB88-vdW": 2.24, "RPBE": 3.17}], "agreement": {"margin": 0.05, "all methods but RPBE": {"on_each_member's_sign": {"agree": 46, "disagree": 0}, "on_each_pair's_order": {"agree": 853, "disagree": 36, "too_close_to_tell": 146}}, "all methods": {"on_each_member's_sign": {"agree": 46, "disagree": 0}, "on_each_pair's_order": {"agree": 792, "disagree": 83, "too_close_to_tell": 160}}, "r²SCAN+rVV10 against rev-vdW-DF2": {"on_each_member's_sign": {"agree": 46, "disagree": 0}, "on_each_pair's_order": {"agree": 898, "disagree": 11, "too_close_to_tell": 126}, "mean_difference": 0.18, "mean_absolute_difference_as_percent_of_the_mean_size": 10.6, "mean_absolute_difference_in_changes_between_members_as_percent_of_their_mean_size": 23.9}, "optB88-vdW against rev-vdW-DF2": {"on_each_member's_sign": {"agree": 46, "disagree": 0}, "on_each_pair's_order": {"agree": 906, "disagree": 6, "too_close_to_tell": 123}, "mean_difference": -0.00522, "mean_absolute_difference_as_percent_of_the_mean_size": 2.6, "mean_absolute_difference_in_changes_between_members_as_percent_of_their_mean_size": 14.2}, "RPBE against rev-vdW-DF2": {"on_each_member's_sign": {"agree": 46, "disagree": 0}, "on_each_pair's_order": {"agree": 848, "disagree": 49, "too_close_to_tell": 138}, "mean_difference": 1.02, "mean_absolute_difference_as_percent_of_the_mean_size": 59.8, "mean_absolute_difference_in_changes_between_members_as_percent_of_their_mean_size": 33.6}}}]}